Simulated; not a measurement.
{"title": "SiH₂Cl₂(g) → SiH₂Cl* + Cl*, at an adatom and the nearest rest atom (bare Al and bare Al) on AlN(0001)-2×2 with Al adatoms", "sort": "dissociative adsorption", "process": "epitaxy on AlN from the vapour, or its doping, pretreatment or contamination", "equation": "SiH₂Cl₂(g) → SiH₂Cl* + Cl*", "surface": "AlN(0001)-2×2 with Al adatoms: the face that ends in Al, with one adatom over a second-layer atom (the T4 site) and one rest atom in each 2×2 unit. It is clean. The site is an adatom and the nearest rest atom (Al and Al), which are bare. In the equation, * marks a group on the surface.", "molecules": ["dichlorosilane"], "series": [{"series": "dissociative adsorption, as the reaction changes (crystal: AlN; face: (0001)-2×2 with metal adatoms; cover of the other sites: none; at an adatom and the nearest rest atom (bare Al and bare Al))", "what_changes": "the reaction", "here": "SiH₂Cl₂(g) → SiH₂Cl* + Cl*"}, {"series": "dissociative adsorption, as the crystal changes (reaction: SiH₂Cl₂(g) → SiH₂Cl* + Cl*; face: (0001)-2×2 with metal adatoms; cover of the other sites: none; site: an adatom and the nearest rest atom)", "what_changes": "the crystal", "here": "AlN, at an adatom and the nearest rest atom (bare Al and bare Al)"}, {"series": "dissociative adsorption, as the face changes (reaction: SiH₂Cl₂(g) → SiH₂Cl* + Cl*; crystal: AlN; cover of the other sites: none)", "what_changes": "the face", "here": "(0001)-2×2 with metal adatoms, at an adatom and the nearest rest atom (bare Al and bare Al)"}], "method": {"slab": "The slab has 8 atomic layers, and was built at the bulk's r²SCAN+rVV10 lattice constants. Its lowest two layers are held, as is the underside's ending of H on three dangling bonds in four and BF₃ on the fourth. The top's reconstruction and cover were chosen, and weren't tested against others. For this record DFT relaxed all but the 45 held atoms of the slab's 120 (Al₅₁B₃N₄₈H₉F₉), in a periodic cell of 10.75 by 10.75 Å at 120° (1.00 nm²) that is 30 Å high. Any DFT that went into making the slab beforehand, as for its lattice constants, was done in our DFT code, another plane-wave PAW code.", "dft": "Plane-wave PAW DFT in VASP 6.6.1, with a cutoff of 500 eV, a 2×2 mesh of k-points shifted from Γ by 0.5 and 0.5 of a step, Gaussian smearing of 0.02 eV and a dipole correction. Each gas is one molecule in a box, at the same cutoff. The PAW datasets are VASP's Al, B_GW, Cl_h, F_GW_new, H_GW, N_GW_new and Si, whose projectors are applied in real space on slabs. Structures were converged on r²SCAN+rVV10's own forces, to 0.03 eV/Å unless a doubt says otherwise, by our optimiser, in which a learned potential only chooses the next point. Each energy is then a single point from a fresh start, with its total moment held at a whole number. Where a closed shell on a slab had orbitals that polarise easily, or a narrow gap, a start with opposed moments was tried too, and a triplet if that won, if the gap was narrow or, in r²SCAN+rVV10, if one atom had filled and empty levels close together. A molecule with a small gap was tried at other total moments. Other methods began from r²SCAN+rVV10's moments, and on a slab kept an open shell's total. The lowest state is given, and that search can miss a lower one. The values in HSE06-D3(BJ), rev-vdW-DF2 and RPBE are such single points on r²SCAN+rVV10's structures, and not those methods' own minima or saddles. RPBE has no dispersion term, so can put a state that dispersion binds, as it does a large adsorbed molecule, far too high. Short launches in RPBE start each run, seed its spins, and print the charges of r²SCAN+rVV10's orbitals, which they then hold still. Their energies and forces, of which VASP can warn, aren't used.", "search": "Paths were searched with the potential PET-MAD (PET-MAD-S 1.6, learned from r²SCAN without spin), with D3(BJ) added. From 2 choices of reacting atoms it relaxed 112 poses with the bonds half made, tried to climb from 17 of them to saddles, and drove the bonds from 10 other starts, and found 3 paths, repeats included. The choices were of these sorts: SiH₂Cl goes to the Al adatom and Cl to the Al rest atom; SiH₂Cl goes to the Al rest atom and Cl to the Al adatom. One of the lowest paths was then tried in DFT. A lower path, or another reaction altogether, may exist. Any barrier between the gas and the path's start wasn't searched for in DFT.", "zero_point_terms": "They are harmonic, from the vibrations of 13 atoms at and around the reacting bonds, with all the others held. Each is for r²SCAN+rVV10's own states, and needn't suit a method whose value is between others. DFT's are from central differences of 0.03 Å, which soften the turning of an X–H, so that a free H₂'s or HF's reads up to about 200i cm⁻¹. "}, "known_errors": ["This sort of step missed our check against measurements. Against 3 measured activation energies of hydrides' and HCl's sticking on Si(001) and Ge(001), with zero-point terms added and the lowest of our mechanisms for each, r²SCAN+rVV10 was off by 0.33 eV on average (98% of their mean size), and too low in each. On the same structures the error was 0.26 eV (77%) in HSE06-D3(BJ), 0.21 eV (62%) in rev-vdW-DF2, 0.19 eV (57%) in RPBE. An apparent activation energy of sticking is only a rough measure of the saddle's energy from the gas. These checks, and any counts of repeated searches, are from calculations in our DFT code, another code. On our DFT code's structures for 81 cases, VASP's barriers and energies differed from that code's by a mean 0.016 eV in r²SCAN+rVV10 (1.4% of their mean size), by 0.009 eV or less in HSE06-D3(BJ) and RPBE (under 1%), and by 0.031 eV in rev-vdW-DF2 (3%). In the 38 quickest of 64 cases that were repeated whole, r²SCAN+rVV10's values differed by a median 0.013 eV (1%). But three of those searches ended with another path or site, and had values up to fourfold, or 1.5 eV, apart.", "In 94 random steps of this kind, a second search with two to four times the tries found a path more than 0.1 eV lower, or one with no barrier, in 6, where barriers averaged 1.0 eV. Six slower ones hadn't ended, and neither search can find a mechanism that wasn't among its routes.", "In our DFT code, a finer k-mesh moved barriers and reaction energies by under 0.01 eV on average (under 1%), and by 0.17 eV at most.", "Energies are electronic ones, extrapolated to no smearing, with no zero-point, thermal or entropy terms and no spin–orbit coupling. They hold for this slab and coverage, and the slab's size wasn't varied for this case."], "doubts": ["Some of these results are doubtful; see the notes after them."], "reacting_bonds": {"site_and_mechanism": "SiH₂Cl goes to the Al rest atom and Cl to the Al adatom", "bonds_to_form": ["Si121–Al3", "Cl122–Al119"], "bonds_to_break": ["Si121–Cl122"]}, "outcome": "No barrier was found along this path. DFT followed it downhill to the reacted state. It starts 0.23 eV below the reactants apart, with the gas's nearest atom 3.4 Å from one of the surface's.", "values": [{"quantity": "barrier from the path's start to its end", "definition": "No saddle was found, in r²SCAN+rVV10. The other methods didn't test that.", "eV": {"r²SCAN+rVV10": 0.0}}, {"quantity": "reaction energy, with further reactions", "definition": "The energy of the path's end less that of the reactants apart. It's negative where the step releases energy. The product is the minimum in which this path ends, and may not be the lowest. It isn't that of the equation as written, since other bonds have changed too (in the path's end, Al3–H125, Al6–Si121, Al7–Si121 and Al120–Cl123 formed, and Si121–Cl123 parted).", "eV": {"r²SCAN+rVV10": -3.5, "HSE06-D3(BJ)": -3.8, "rev-vdW-DF2": -3.4, "RPBE": -2.86}, "agreement": "The slab's 3 methods with dispersion agree on the sign, and span 0.40 eV, or 11% of r²SCAN+rVV10's value. RPBE, without dispersion, has the same sign as r²SCAN+rVV10.", "zero_point_term_to_add_eV": {"r²SCAN+rVV10": -0.03}}, {"quantity": "reaction energy to the lowest product found", "definition": "The same equation's energy, to the lowest product of a separate search over sites and conformers, which a learned potential proposed and DFT relaxed. No path to that product was calculated. This case's series take this value. Its route or site, before it relaxed: SiH₂Cl goes to the Al adatom and Cl to the Al rest atom. In it Al3 is bonded to N15, N17, N13 and Cl122; Al119 is bonded to Si121, Al4 and Al6; Si121 is bonded to H124, H125, Cl123, Al119 and Al1; Cl122 is bonded to Al3. It's also held by Al1–H125 and Al12–Cl123.", "eV": {"r²SCAN+rVV10": -2.54, "HSE06-D3(BJ)": -2.87, "rev-vdW-DF2": -2.5, "RPBE": -1.24}, "agreement": "The slab's 3 methods with dispersion agree on the sign, and span 0.37 eV, or 15% of r²SCAN+rVV10's value. RPBE, without dispersion, has the same sign as r²SCAN+rVV10."}], "notes": ["HSE06-D3(BJ)'s exact exchange is on VASP's coarser grid (PRECFOCK = Fast). "], "states": {"about": "All of these are r²SCAN+rVV10's, unless a key names another method. An atom's number is its place in the cell, and a bonded neighbour is any atom within about 1.3 times the sum of the covalent radii, which at a saddle can be a mere contact. Energies count from the surface before the step, with any arriving gas far away. Stiff vibrations are the harmonic ones above 1300 cm⁻¹, of the atoms around the reacting bonds alone. A slab's gap and edges are those of the whole thin slab at its k-points, surface states and underside included, so they aren't the material's own. Those points omit Γ, so they can overstate even the slab's gap, and serve only to compare states. Where a molecule has no bound empty level, its LUMO is a state of its box. The dipole is the whole cell's, and is positive where its positive end is on top. Bader's charges are from VASP's smooth valence density, in basins that critic2 found, and in tests lay up to 0.23 e from those of our DFT code (about 6% of Si's, and 10% of H's). Bader's charges are left out where their basins were doubtful, and on a slab with covalent bonds between like atoms, where their signs can mislead. Hirshfeld's are on another scale, and are usually several times smaller. ", "in_order": [{"state": "the surface before the step", "is": "a minimum", "bonded_neighbours_Å": {"Al3": "N17 1.86, N13 1.86, N15 1.86", "Al119": "Al4 2.53, Al6 2.53, Al1 2.53"}, "hirshfeld_charges_e": {"Al3": 0.49, "Al119": -0.02}, "gap_eV": {"r²SCAN+rVV10": 1.51, "HSE06-D3(BJ)": 1.88}, "band_edges_from_the_vacuum_eV": {"r²SCAN+rVV10": {"highest_filled": -4.51, "lowest_empty": -3.0}, "HSE06-D3(BJ)": {"highest_filled": -4.66, "lowest_empty": -2.78}}, "dipole_e_Å": 0.68}, {"state": "the arriving gas", "is": "a molecule of SiH₂Cl₂", "lengths_Å": {"Si121–Cl122": 2.04}, "stiff_vibrations_per_cm": [2264, 2277], "bonded_neighbours_Å": {"Si121": "H125 1.47, H124 1.47, Cl123 2.04, Cl122 2.04", "Cl122": "Si121 2.04"}, "bader_charges_e": {"Si121": 2.76, "Cl122": -0.76}, "hirshfeld_charges_e": {"Si121": 0.35, "Cl122": -0.11}, "homo_lumo_gap_eV": {"r²SCAN+rVV10": 7.41, "HSE06-D3(BJ)": 8.05}}, {"state": "the path's start", "is": "no minimum, but the point from which DFT's free relaxation began, as the potential's search placed it", "energy_eV": -0.23, "lengths_Å": {"Si121–Al3": 5.36, "Cl122–Al119": 3.71, "Si121–Cl122": 2.05}}, {"state": "the path's end", "is": "a minimum", "energy_eV": -3.5, "lengths_Å": {"Si121–Al3": 2.89, "Cl122–Al119": 2.11, "Si121–Cl122": 3.98}, "stiff_vibrations_per_cm": [1672, 2202], "bonded_neighbours_Å": {"Al3": "H125 1.79, N13 1.87, N15 1.87, N17 1.88, Si121 2.89", "Al119": "Cl122 2.11, Al1 2.61, Al4 2.64, Al6 3.12", "Si121": "H124 1.49, H125 1.60, Al6 2.58, Al7 2.59, Al3 2.89", "Cl122": "Al119 2.11"}, "hirshfeld_charges_e": {"Al3": 0.41, "Al119": 0.14, "Si121": 0.12, "Cl122": -0.2}, "gap_eV": {"r²SCAN+rVV10": 0.9, "HSE06-D3(BJ)": 1.35}, "dipole_e_Å": 0.03, "other_bonds_since_the_reactants": "Al3–H125, Al6–Si121, Al7–Si121 and Al120–Cl123 formed, and Al6–Al119, Al7–Al120 and Si121–Cl123 parted"}]}, "structures": {"about": "Positions in Å of the reacting groups and the atoms that hold them, with the vacuum along +z. The slab is periodic in its plane, so two bonded atoms may be printed a cell apart. The minima and saddles are r²SCAN+rVV10's.", "the path's start": "Al1 3.59 0.03 16.17; Al3 0.89 1.55 15.94; Al4 6.22 1.55 16.17; Al6 3.59 3.07 16.16; Al7 0.86 4.65 16.16; N13 1.79 -0.02 15.48; N15 -0.91 1.55 15.49; N17 1.79 3.12 15.49; Al119 4.45 1.55 18.00; Al120 -0.90 4.65 17.98; Si121 0.90 1.72 21.30; Cl122 2.93 1.52 21.39; Cl123 0.14 1.93 23.18; H124 0.58 2.94 20.53; H125 0.34 0.49 20.70", "the path's end": "Al1 3.61 0.04 16.19; Al3 0.90 1.55 15.99; Al4 6.18 1.61 16.21; Al6 3.54 3.08 16.06; Al7 0.90 4.60 16.06; N13 1.80 -0.01 15.51; N15 -0.91 1.56 15.51; N17 1.78 3.08 15.33; Al119 4.63 1.20 18.31; Al120 -1.29 4.60 18.31; Si121 1.91 3.30 18.06; Cl122 4.51 1.41 20.40; Cl123 -1.03 4.61 20.40; H124 1.85 3.19 19.54; H125 1.12 1.94 17.72"}, "notes_on_the_results": {"doubts": ["At the path's end one of a fragment's own H atoms bridges to its site. The equation's product has no such bridge, and the way on to it wasn't calculated.", "By the path's end, Al3–H125, Al6–Si121, Al7–Si121 and Al120–Cl123 formed, and Si121–Cl123 parted too. The equation doesn't show that, and the energies include it.", "In the lowest product the surface's own Al1–Al119 parted too. The equation doesn't show that, and its energy includes it."]}, "run_times": ["relaxations with the learned potential PET-MAD and D3(BJ) (120 atoms): 44 s on 8 vCPUs (AMD EPYC).", "search for the step's paths with the learned potential PET-MAD and D3(BJ) (125 atoms): 4,582 s on 16 vCPUs (AMD EPYC).", "r²SCAN+rVV10 relaxation in VASP, with the learned potential PET-MAD choosing the steps, 7 runs (120 to 125 atoms): 972 to 3,139 s each on 32 vCPUs (AMD EPYC, Intel Xeon).", "r²SCAN+rVV10 single point in VASP, after a rough start in RPBE, 9 runs (120 to 125 atoms): 307 to 785 s each on 32 vCPUs (AMD EPYC, Intel Xeon).", "r²SCAN+rVV10 relaxation of a molecule in VASP, with the learned potential PET-MAD choosing the steps (5 atoms): 102 s on 8 vCPUs (AMD EPYC).", "r²SCAN+rVV10 single point of a molecule in VASP, after a rough start in RPBE (5 atoms): 133 s on 8 vCPUs (AMD EPYC).", "r²SCAN+rVV10 search for saddles and their ends in VASP, with the learned potential PET-MAD choosing the steps (125 atoms): 19,499 s on 32 vCPUs (Intel Xeon).", "rev-vdW-DF2 single point of a molecule in VASP, after a rough start in RPBE (5 atoms): 50 s on 8 vCPUs (AMD EPYC).", "RPBE single point of a molecule in VASP, after a rough start in RPBE (5 atoms): 18 s on 8 vCPUs (Intel Xeon).", "HSE06-D3(BJ) single point of a molecule in VASP, after a rough start in RPBE (5 atoms): 42 s on 8 vCPUs (AMD EPYC).", "rev-vdW-DF2 single point in VASP, after a rough start in RPBE, 3 runs (120 to 125 atoms): 362 to 421 s each on 16 vCPUs (AMD EPYC, Intel Xeon).", "RPBE single point in VASP, after a rough start in RPBE, 3 runs (120 to 125 atoms): 251 to 452 s each on 16 vCPUs (AMD EPYC, Intel Xeon).", "HSE06-D3(BJ) single point in VASP, after a rough start in RPBE, 3 runs (120 to 125 atoms): 1,719 to 3,124 s each on 32 vCPUs (AMD EPYC, Intel Xeon).", "r²SCAN+rVV10 force constants by finite differences in VASP, 2 runs (120 to 125 atoms): 7,122 to 10,285 s each on 32 vCPUs (AMD EPYC).", "r²SCAN+rVV10 force constants by finite differences in VASP (5 atoms): 931 s on 8 vCPUs (AMD EPYC).", "search for the lowest product with the learned potential PET-MAD and D3(BJ) (125 atoms): 238 s on 16 vCPUs (Intel Xeon)."]}